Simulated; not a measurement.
{"formula": "La4AuIn", "space_group": "P2_1/m", "property": "plasma frequency and Fermi velocity", "method": {"name": "r²SCAN", "program": "The DFT code and BoltzTraP2 26.3.1", "known_error": "In our tests on 28 metals, its plasma frequencies missed the measured ones by 13% in the median and were mostly too high, most of all in the magnets Fe and FeSn, at 1.7 and 2.6 times the measured."}, "notes": ["BoltzTraP2 interpolated the bands from 3225 irreducible k-points. The sums over the Fermi surface are at 300 K, without spin–orbit coupling. The plasma frequency is Drude's, unscreened. All electrons are taken to have one mean free path λ, which isn't calculated. Correlations that make electrons heavier are left out."], "values": {"plasma_frequency_eV": 2.05, "rms_fermi_velocity_1e5_m_per_s": 2.24, "resistivity_times_mean_free_path_1e-16_ohm_m2": 28.3, "lowest_plasma_frequency_eV": 1.96, "highest_plasma_frequency_eV": 2.1, "resistivity_times_mean_free_path_along_best_axis_1e-16_ohm_m2": 26.4, "resistivity_times_mean_free_path_along_worst_axis_1e-16_ohm_m2": 32.0}, "structure": {"cell": {"a": 5.659, "b": 7.373, "c": 9.218, "beta": 98.93}, "sites": [["La", "2e", 0.1766, 0.25, 0.0483], ["La", "2e", 0.7905, 0.25, 0.6227], ["La", "4f", 0.323, 0.5225, 0.7262], ["Au", "2e", 0.6604, 0.25, 0.9444], ["In", "2e", 0.2265, 0.25, 0.4134]], "relaxed_in": "r²SCAN", "starting_structure": "a calculated one from the Alexandria database"}, "ground_state": {"method": "r²SCAN", "program": "dft", "energy_above_hull_meV_per_atom": 37, "magnetic_order": "none"}, "notes_on_the_results": {"notes": ["The plasma frequency is 2.10 eV at 18° from the normal to the ab plane, 2.09 at 18° from a and 1.96 along b, with a root mean square of 2.05. On their own k-mesh, these sums have 1.01 states per eV and atom at the Fermi level.", "The resistivity times λ is 26.4 × 10⁻¹⁶ Ω m² at 3° from c, 27.0 at 3° from the normal to the bc plane and 32.0 along b, with a harmonic mean of 28.3."]}, "run_times": {"this_property": ["r²SCAN single point with band energies, 10 runs (12 atoms, 126 k-points): from 17 s (bands at 65 k-points) to 1.7 min (bands at 1,612 k-points) on 16 vCPUs (AMD EPYC), summing to 8.3 min.", "BoltzTraP2, band interpolation and Boltzmann transport, 4 runs (12 atoms, 9 bands): from 3 s (65 irreducible k-points) to 6 s (1,190 irreducible k-points) on 4 vCPUs, summing to 15 s.", "BoltzTraP2, band interpolation and Boltzmann transport (12 atoms, 9 bands, 3,225 irreducible k-points): 27 s on 32 vCPUs (AMD EPYC).", "Together these used 2.5 vCPU-hours."]}}